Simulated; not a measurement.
{"formula": "Ni3MoTe4", "space_group": "P-43m", "property": "magnetic moments under pressure", "method": {"name": "r²SCAN, from cells of slightly less and more volume with the shape and atoms relaxed, at 0 K", "program": "dft", "known_error": "In our tests of r²SCAN on three strongly magnetic metals, the net moment's fall with pressure was within 12% of the measured one in two of them, but three times too small in YFe₂, and in 29 crystals whose d ln m/d ln V was 1 or more, another meta-GGA found no magnetic order in half, and typically differed by a factor of two in the rest."}, "notes": ["The values leave out spin–orbit coupling."], "caution": "The crystal's structure or ground state is in some doubt; see the notes after the results.", "values": {"log_moment_slope_with_log_volume": 0.18, "hydrostatic_bulk_modulus_GPa": 45.5}, "structure": {"cell": {"a": 5.742}, "sites": [["Ni", "3c", 0, 0.5, 0.5], ["Mo", "1b", 0.5, 0.5, 0.5], ["Te", "4e", 0.2405, 0.2405, 0.2405]], "relaxed_in": "r²SCAN", "starting_structure": "a calculated one, made by putting other elements into a structure from the Materials Project or the Crystallography Open Database and relaxing it with the learned potential PET-OMat"}, "ground_state": {"method": "r²SCAN", "program": "dft", "energy_above_hull_meV_per_atom": 42, "magnetic_order": "ferromagnetic"}, "notes_on_the_results": {"notes": ["With 2% less and more volume (steps of 0.02 in ln V), and the shape and atoms relaxed, in the same magnetic order, the pressure changes by +0.96 and −0.86 GPa, which is a bulk modulus of 45.5 GPa.", "The integral of the spin density's size, which is 0.22 μB per atom, changes by −0.25% when squeezed and by +0.46% when stretched, so d ln m/d ln V is 0.18. The net moment changes by −0.004 and +0.005 μB per formula unit.", "The remaining notes are on the crystal's structure and ground state.", "DFT often gives a metal weak moments that the real one lacks, so this one's may not be real."]}, "run_times": {"this_property": ["r²SCAN relaxation in a fixed cell, 3 runs (8 atoms, 500 k-points, spin-polarised): from 14 s (2 steps) to 19 s (3 steps) on 16 vCPUs (AMD EPYC), summing to 51 s."]}}